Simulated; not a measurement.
{"formula": "Mn2Pt3Cu", "space_group": "Pmmm", "property": "altermagnetism and spin splitting", "method": {"name": "r²SCAN", "program": "dft", "known_error": "Its classing of a given order agreed with a second analysis for all 137 antiferromagnets in our tests, so it is as sure as the calculated order and structure."}, "notes": ["The values leave out spin–orbit coupling.", "The remaining notes are on the crystal's structure and ground state.", "r²SCAN can give a metal moments that are too large, or that the real one lacks, and can choose the wrong order.", "r²SCAN's large moments on Mn made several metals' volumes over 5% too large in our tests."], "caution": "The crystal's structure or ground state is in some doubt; see the notes after the results.", "structure": {"cell": {"a": 2.806, "b": 3.65, "c": 8.369}, "sites": [["Mn", "2q", 0, 0, 0.1735], ["Pt", "1f", 0.5, 0.5, 0], ["Pt", "2t", 0.5, 0.5, 0.3363], ["Cu", "1c", 0, 0, 0.5]], "relaxed_in": "r²SCAN", "starting_structure": "a calculated one from the Alexandria database"}, "values": {"is_altermagnet": false, "largest_spin_moment_within_a_sphere_μB": 4.0}, "ground_state": {"method": "r²SCAN", "program": "dft", "energy_above_hull_meV_per_atom": 0, "magnetic_order": "antiferromagnetic"}, "notes_on_the_results": {"notes": ["In the calculated order, spins are opposed in all of the Mn–Mn pairs at 2.81 Å and in all at 2.90 Å. The real crystal's pattern can be another.", "It isn't an altermagnet, since a translation takes one spin's atoms to the other's, which makes the two spins' bands the same at every k-point. None of the orders that were searched is one.", "The remaining notes are on the crystal's structure and ground state.", "The crystal's relaxation began in space group P4/mmm with 6 atoms in the primitive cell, and didn't keep that symmetry.", "Against the structure on which the magnetic orders were first compared, the lowest one's relaxation strains the crystal by up to 14.9%."]}}